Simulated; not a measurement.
{"formula": "VMoS4", "space_group": "P-6m2", "property": "magnetic moments under pressure", "method": {"name": "r²SCAN+rVV10, from cells of slightly less and more volume with the shape and atoms relaxed, at 0 K", "program": "dft", "known_error": "In our tests of r²SCAN on three strongly magnetic metals, the net moment's fall with pressure was within 12% of the measured one in two of them, but three times too small in YFe₂, and in 29 crystals whose d ln m/d ln V was 1 or more, another meta-GGA found no magnetic order in half, and typically differed by a factor of two in the rest."}, "notes": ["Its molecules, chains or layers are only weakly bound to one another, so the modulus, and any slope per GPa, is rough.", "The remaining notes are on the crystal's structure and ground state.", "r²SCAN+rVV10 can give a metal moments that are too large, or that the real one lacks, and can choose the wrong order."], "caution": "The crystal's structure or ground state is in some doubt; see the notes after the results.", "structure": {"cell": {"a": 3.174, "c": 12.288}, "sites": [["V", "1a", 0, 0, 0], ["Mo", "1d", "1/3", "2/3", 0.5], ["S", "2g", 0, 0, 0.3735], ["S", "2h", "1/3", "2/3", 0.1204]], "relaxed_in": "r²SCAN+rVV10", "starting_structure": "a calculated one from the Open Quantum Materials Database"}, "values": {"log_moment_slope_with_log_volume": 0.68, "hydrostatic_bulk_modulus_GPa": 37.8}, "ground_state": {"method": "r²SCAN+rVV10", "program": "dft", "energy_above_hull_meV_per_atom": 7, "magnetic_order": "ferromagnetic", "kind_of_order_is_decided_in_this_method": false}, "notes_on_the_results": {"notes": ["With 2% less and more volume (steps of 0.02 in ln V), and the shape and atoms relaxed, in the same magnetic order, the pressure changes by +0.85 and −0.66 GPa, which is a bulk modulus of 37.8 GPa. Each 1% of volume changes a by 0.11% and c by 0.79%.", "The integral of the spin density's size, which is 0.22 μB per atom, changes by −1.44% when squeezed and by +1.29% when stretched, so d ln m/d ln V is 0.68. The net moment changes by −0.012 and +0.012 μB per formula unit.", "The remaining notes are on the crystal's structure and ground state.", "The magnetic order is undecided, since the lowest states are too close to rank with confidence.", "The ground state's bands, in r²SCAN+rVV10, touch or overlap only slightly, and that functional can close a real gap."]}, "run_times": {"this_property": ["r²SCAN+rVV10 relaxation in a fixed cell, 5 runs (6 atoms, 1,024 k-points, spin-polarised): from 12 s (1 step) to 20 s (4 steps) on 16 vCPUs (AMD EPYC), summing to 75 s."]}}